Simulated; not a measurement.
{"formula": "Y2CoP", "space_group": "Amm2", "property": "Bader charges", "method": {"name": "r²SCAN, with Bader's analysis of the density", "program": "our DFT code", "known_error": "In our tests on over 100 crystals, our DFT code's and VASP's mean charges of an element differed by 0.01 e in the median, and by about 0.3 e at most, in perchlorates, where our DFT code's match a calculation with all the electrons."}, "notes": ["Sites are numbered by element in the order of the structure's list, and are given only where an element's atoms differ by 0.05 e or more.", "A Bader charge is not an oxidation state: in a salt it's usually smaller, and in an alloy it also counts how the atoms share the space.", "Our own script averages the atoms' charges, and gives any maximum of the density on a bond between two like atoms of a non-metal or metalloid to those atoms.", "Electrons between the atoms, as in an electride, count as an atom's unless the density has a maximum there.", "The remaining notes are on the crystal's structure and ground state.", "r²SCAN puts the magnetic metals Cr, Fe and Co too low in energy beside many of their compounds, so one that has been made can seem unstable, most of all where that element is among its competing phases.", "r²SCAN can give a metal moments that are too large, or that the real one lacks, and can choose the wrong order."], "values": {"mean_charges_e": {"Y": 1.56, "Co": -1.31, "P": -1.81}, "charges_of_unlike_sites_e": {"Y1": 1.6, "Y2": 1.52}, "mean_basin_volumes_Å3": {"Y": 16.4, "Co": 23.6, "P": 25.8}}, "structure": {"cell": {"a": 3.985, "b": 3.898, "c": 10.584}, "sites": [["Y", "2a", 0, 0, 0], ["Y", "2b", 0.5, 0, 0.2785], ["Co", "2a", 0, 0, 0.7111], ["P", "2b", 0.5, 0, 0.5698]], "relaxed_in": "r²SCAN", "starting_structure": "a calculated one from the Alexandria database"}, "ground_state": {"method": "r²SCAN", "program": "our DFT code", "energy_above_hull_meV_per_atom": 77, "magnetic_order": "antiferromagnetic"}, "run_times": {"this_property": ["Our DFT code, r²SCAN single point with Bader charges (8 atoms, 1,512 k-points, spin-polarised): 76 s on 16 vCPUs (AMD EPYC)."]}}